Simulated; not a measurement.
{"formula": "TiNbC2", "space_group": "R-3m", "property": "Bader charges", "method": {"name": "r²SCAN, with Bader's analysis of the density", "program": "our DFT code", "known_error": "In our tests on over 100 crystals, our DFT code's and VASP's mean charges of an element differed by 0.01 e in the median, and by about 0.3 e at most, in perchlorates, where our DFT code's match a calculation with all the electrons."}, "notes": ["A Bader charge is not an oxidation state: in a salt it's usually smaller, and in an alloy it also counts how the atoms share the space.", "Our own script averages the atoms' charges, and gives any maximum of the density on a bond between two like atoms of a non-metal or metalloid to those atoms.", "Electrons between the atoms, as in an electride, count as an atom's unless the density has a maximum there."], "caution": "The crystal's structure or ground state is in some doubt; see the notes after the results.", "structure": {"cell": {"a": 3.12, "c": 15.244}, "sites": [["Ti", "3a", 0, 0, 0], ["Nb", "3b", 0, 0, 0.5], ["C", "6c", 0, 0, 0.2518]], "relaxed_in": "r²SCAN", "starting_structure": "a calculated one from the Materials Project"}, "values": {"mean_charges_e": {"Ti": 1.78, "Nb": 1.88, "C": -1.83}, "mean_basin_volumes_Å3": {"Ti": 7.9, "Nb": 10.6, "C": 12.1}}, "ground_state": {"method": "r²SCAN", "program": "our DFT code", "energy_above_hull_meV_per_atom": 7, "magnetic_order": "none"}, "notes_on_the_results": {"notes": ["The remaining notes are on the crystal's structure and ground state.", "The crystal lies 7 meV per atom above another structure of this formula, one from our own calculations in space group I4_1/amd."]}, "run_times": {"this_property": ["Our DFT code, r²SCAN single point with Bader charges (4 atoms, 5,324 k-points): 13 s on 4 vCPUs (AMD EPYC)."]}}